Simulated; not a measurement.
{"formula": "Mg14TiVO16", "space_group": "P4/mmm", "property": "electric field gradients and quadrupole couplings", "method": {"name": "r²SCAN+U (U = 1.4 eV on Ti and 1 eV on V)", "program": "dft", "known_error": "In our tests on 74 crystals, none a known magnet or with a U, 83 quadrupole couplings lay typically 10% from the measured ones, but small ones can be far off, and in four salts with nearly degenerate d orbitals Fe's Mössbauer splittings were mostly 1.6 to 3 times too large."}, "notes": ["The gradients are for atoms at rest. Vzz is the tensor's principal value of largest size. A coupling is the size of eQVzz/h, for the isotope's tabulated quadrupole moment Q (Stone, IAEA, INDC(NDS)-0833, 2021). A site's number counts its element's sites in the structure's order.", "The remaining notes are on the crystal's structure and ground state.", "In our tests on oxides, the gap in r²SCAN with a U missed measured ones by 0.5 eV on average, and was about as often too wide as too narrow.", "r²SCAN+U can choose the wrong magnetic order, or give one to a crystal that really has none."], "caution": "Some of these results are doubtful; see the notes after them.", "values": {"sites": {"Mg1": {"Vzz_1e21_V_per_m2": -0.62, "asymmetry": 0.55, "isotope": "25Mg", "quadrupole_coupling_size_MHz": 2.96, "highest_NQR_line_MHz": 0.845}, "Mg2": {"Vzz_1e21_V_per_m2": 0.185, "asymmetry": 0.89, "isotope": "25Mg", "quadrupole_coupling_size_MHz": 0.888, "highest_NQR_line_MHz": 0.239}, "Mg3": {"Vzz_1e21_V_per_m2": 0.041, "asymmetry": 0.68, "isotope": "25Mg", "quadrupole_coupling_size_MHz": 0.197, "highest_NQR_line_MHz": 0.055}, "Mg4": {"Vzz_1e21_V_per_m2": 0.028, "asymmetry": 0.56, "isotope": "25Mg", "quadrupole_coupling_size_MHz": 0.133, "highest_NQR_line_MHz": 0.038}, "Ti": {"Vzz_1e21_V_per_m2": 5.37, "asymmetry": 0.55, "isotope": "49Ti", "quadrupole_coupling_size_MHz": 32.1, "highest_NQR_line_MHz": 6.65}, "V": {"Vzz_1e21_V_per_m2": -0.6, "asymmetry": 0.03, "Vzz_axis": "along c (towards a neighbouring O)", "isotope": "51V", "quadrupole_coupling_size_MHz": 0.759, "highest_NQR_line_MHz": 0.163}, "O1": {"Vzz_1e21_V_per_m2": 1.43, "asymmetry": 0.4, "isotope": "17O", "quadrupole_coupling_size_MHz": 0.883, "highest_NQR_line_MHz": 0.257}, "O2": {"Vzz_1e21_V_per_m2": 1.66, "asymmetry": 0.03, "isotope": "17O", "quadrupole_coupling_size_MHz": 1.03, "highest_NQR_line_MHz": 0.309}, "O3": {"Vzz_1e21_V_per_m2": -0.3, "asymmetry": 0.97, "isotope": "17O", "quadrupole_coupling_size_MHz": 0.183, "highest_NQR_line_MHz": 0.049}, "O4": {"Vzz_1e21_V_per_m2": 0.169, "asymmetry": 0.5, "isotope": "17O", "quadrupole_coupling_size_MHz": 0.105, "highest_NQR_line_MHz": 0.03}, "O5": {"Vzz_1e21_V_per_m2": 0.41, "asymmetry": 0.7, "isotope": "17O", "quadrupole_coupling_size_MHz": 0.256, "highest_NQR_line_MHz": 0.071}, "O6": {"Vzz_1e21_V_per_m2": 0.82, "asymmetry": 0.17, "isotope": "17O", "quadrupole_coupling_size_MHz": 0.508, "highest_NQR_line_MHz": 0.151}}}, "structure": {"cell": {"a": 8.469, "c": 4.233}, "sites": [["Mg", "2e", 0, 0.5, 0.5], ["Mg", "4k", 0.2506, 0.2506, 0.5], ["Mg", "4l", 0.253, 0, 0], ["Mg", "4n", 0.2494, 0.5, 0], ["Ti", "1b", 0, 0, 0.5], ["V", "1d", 0.5, 0.5, 0.5], ["O", "1a", 0, 0, 0], ["O", "1c", 0.5, 0.5, 0], ["O", "2f", 0, 0.5, 0], ["O", "4j", 0.25, 0.25, 0], ["O", "4m", 0.2575, 0, 0.5], ["O", "4o", 0.2463, 0.5, 0.5]], "relaxed_in": "r²SCAN+U (U = 1.4 eV on Ti and 1 eV on V)", "starting_structure": "a calculated one from the Materials Project"}, "ground_state": {"method": "r²SCAN+U", "program": "dft", "energy_above_hull_meV_per_atom": 49, "magnetic_order": "antiferromagnetic"}, "notes_on_the_results": {"notes": ["By Löwdin's projections, V's d orbitals hold 3.72 electrons, and dxy + dx²−y² − (dxz + dyz)/2 − dz² is −0.01, with z along the axis of Vzz. These counts move charge from anions to cations, so they compare only between sites with like neighbours, and to about 0.03 electron. A positive imbalance makes Vzz more positive, but uneven p orbitals, which aren't counted, often outweigh it.", "The gradients are those of the magnetic state, whose order, uneven filling of the orbitals or slight distortion can give a site a gradient or an asymmetry that the structure's symmetry forbids. Where it makes a site's atoms differ, the largest is given. Vzz runs from −0.08 to +0.17 at O4. An NQR line leaves out the hyperfine field of that order, which would split it.", "Where the asymmetry is near 1, Vzz's sign and axis say little.", "The remaining notes are on the crystal's structure and ground state.", "The lowest calculated mixture of competing phases rests on the fitted energy of V, with which that metal's compounds are usually off by 0.1 eV for each of its atoms, and seldom by over 0.3. Alloys and other metal-rich compounds of V are left out in r²SCAN+U, and one of them might lower the mixture.", "The electrons with a U may settle in several states, and this is the lowest that a search found in this cell."]}, "run_times": {"this_property": ["r²SCAN+U single point with electric field gradients (64 atoms, 96 k-points, spin-polarised): 1.8 min on 16 vCPUs (Intel Xeon).", "r²SCAN+U single point (64 atoms, 96 k-points, spin-polarised): 2.5 min on 16 vCPUs (Intel Xeon).", "Together these used 69 vCPU-minutes."]}}